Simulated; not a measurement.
{"formula": "MgAgAu4Zn2", "space_group": "R-3m", "property": "relaxed structure and formation energy", "method": {"name": "r²SCAN", "program": "dft", "known_error": "On alloys and other crystals with few anions or none in our tests, it missed measured formation enthalpies by 0.05 eV per atom and volumes by 1.5% on average. Its competing phases and elements may have used any of our builds. Put on one zero, their energies agreed within 0.13 meV per atom in nine of ten, but about one magnetic run in fifty ended in another state."}, "notes": ["A learned potential took the relaxation's first steps, and DFT finished it. No distortion of lower symmetry was looked for, except any that an order of spins or orbitals brings, so the crystal may be unstable against one.", "The values with spin–orbit coupling rest on a further run, with no atom moved. All the others leave it out.", "The hull is built from a list of measured and predicted phases of these elements, in the same method. Most of those were relaxed by a learned potential and then loosely by DFT, which in a few left the potential's cell as it was.", "In our tests the cohesive energies of 22 transition metals missed by 0.4 eV per atom on average, and a compound carries its elements' errors in proportion.", "The states at the Fermi level are averaged over about 0.1 eV.", "A label such as Au1 counts that element's sites, in the structure's order.", "The formation energy is relative to hcp Mg, fcc Ag, fcc Au and hcp Zn.", "Our list of phases has no other structure of this formula, so none was compared."], "values": {"formation_energy_eV_per_atom": -0.274, "energy_above_hull_meV_per_atom": 28, "cohesive_energy_eV_per_atom": 2.93, "band_gap_eV": 0.0, "states_at_fermi_level_per_eV_per_atom": 0.25, "unenhanced_sommerfeld_coefficient_mJ_per_K2_per_mol_of_atoms": 0.59, "density_g_per_cm3": 13.2, "volume_Å3_per_atom": 16.52, "magnetic_order": "none", "formation_energy_with_spin_orbit_eV_per_atom": -0.275, "band_gap_with_spin_orbit_eV": 0.0, "states_at_fermi_level_with_spin_orbit_per_eV_per_atom": 0.26, "dimensions_of_bonding": 3, "is_polar": false, "nearest_neighbours_Å": {"Mg–Au": 2.71, "Au–Zn": 2.75, "Ag–Au": 2.8}, "neighbours": {"Mg": "8 Au (2 at 2.71 and 6 at 2.76 Å) and 6 Zn at 3.22 Å", "Ag": "8 Au (6 at 2.80 and 2 at 2.83 Å) and 6 Zn at 3.19 Å", "Au1": "1 Mg at 2.71 Å, 4 Zn (3 at 2.75 and 1 at 2.83 Å), 3 Ag at 2.80 Å and 6 Au (3 at 3.20 and 3 at 3.29 Å)", "Au2": "4 Zn (1 at 2.75 and 3 at 2.81 Å), 3 Mg at 2.76 Å, 1 Ag at 2.83 Å and 6 Au (3 at 3.15 and 3 at 3.20 Å)", "Zn": "8 Au (4 at 2.75, 3 at 2.81 and 1 at 2.83 Å), 3 Ag at 3.19 Å and 3 Mg at 3.22 Å"}, "lowest_mixture_of_other_formulas": [{"formula": "AgAuZn", "space_group": "P6_3/mmc", "share_of_atoms": 0.375, "formation_energy_eV_per_atom": -0.169, "structure_is_by_analogy": true}, {"formula": "MgAu2Zn", "space_group": "P6_3/mmc", "share_of_atoms": 0.25, "formation_energy_eV_per_atom": -0.431, "structure_is_from": "OQMD"}, {"formula": "MgAu3", "space_group": "Cmcm", "share_of_atoms": 0.25, "formation_energy_eV_per_atom": -0.409, "structure_is_from": "the Materials Project"}, {"formula": "AuZn", "space_group": "P2_13", "share_of_atoms": 0.125, "formation_energy_eV_per_atom": -0.232, "structure_is_by_analogy": true}], "energy_above_that_mixture_meV_per_atom": 28}, "structure": {"cell": {"a": 4.536, "c": 22.246}, "sites": [["Mg", "3a", 0, 0, 0], ["Ag", "3b", 0, 0, 0.5], ["Au", "6c", 0, 0, 0.1219], ["Au", "6c", 0, 0, 0.3726], ["Zn", "6c", 0, 0, 0.2489]], "relaxed_in": "r²SCAN", "before_relaxation": {"source": "a calculated one from the Alexandria database", "space_group": "R-3m", "cell": {"a": 4.603, "c": 22.32}, "sites": [["Mg", "3a", 0, 0, 0], ["Ag", "3b", 0, 0, 0.5], ["Au", "6c", 0, 0, 0.1222], ["Au", "6c", 0, 0, 0.3721], ["Zn", "6c", 0, 0, 0.2478]]}}, "notes_on_the_results": {"notes": ["The AuZn in the mixture lies 10 meV per atom below a measured form, which is in space group Pm-3m (COD 1510322).", "No lower state came from starting with parallel spins."]}, "run_times": {"relaxation_and_ground_state": ["The learned potential PET-MAD, first guess at the structure, which DFT may not use (8 atoms): 19 s on 4 vCPUs (AMD EPYC).", "r²SCAN single point, 5 runs (8 atoms): from 8 s (256 k-points, light settings) to 18 s (864 k-points) on 4 vCPUs (AMD EPYC), summing to 59 s.", "r²SCAN relaxation (8 atoms, 256 k-points, 5 steps): 18 s on 4 vCPUs (AMD EPYC).", "r²SCAN single point with band energies (8 atoms, 392 k-points, bands at 180 k-points): 9 s on 16 vCPUs (AMD EPYC).", "r²SCAN single point with density of states (8 atoms, 196 k-points, 1,568-point k-mesh for the density of states): 24 s on 4 vCPUs (AMD EPYC).", "r²SCAN+SOC single point with density of states (8 atoms, 196 k-points, 1,568-point k-mesh for the density of states): 24 s on 16 vCPUs (AMD EPYC).", "Together these used 17 vCPU-minutes."]}}